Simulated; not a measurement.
{"formula": "CsF", "space_group": "Fm-3m", "property": "infrared spectrum", "method": {"name": "r²SCAN, from the harmonic vibrations at Γ and the Born charges", "program": "dft", "known_error": "In our tests of r²SCAN on 200 measured infrared and Raman lines of 41 crystals, half of the frequencies were within 1.6% and nine in ten within 7%, soft ones worst, but no intensity was compared with a measurement."}, "notes": ["By symmetry, the optical modes are T1u, seen in infrared spectra alone.", "The lines are at their harmonic, transverse frequencies. Stability away from Γ wasn't calculated. Intensities are areas, averaged over directions and for a mole of the formula as it's written. A relative one has the largest as 100. Only the main shares of the kinetic energy are given.", "The remaining notes are on the crystal's structure and ground state.", "The gap of a halide in r²SCAN is typically 25 to 35% too narrow, by our tests."], "structure": {"cell": {"a": 6.012}, "sites": [["Cs", "4a", 0, 0, 0], ["F", "4b", 0.5, 0.5, 0.5]], "relaxed_in": "r²SCAN", "starting_structure": "a measured one from the Crystallography Open Database"}, "values": {"infrared_active_lines": 1, "strongest_line_cm-1": 124, "its_intensity_km_per_mol": 302, "total_intensity_km_per_mol": 302, "highest_polar_longitudinal_frequency_cm-1": 238, "lines": [{"frequency_cm-1": 124, "symmetry": "T1u", "relative_intensity": 100, "raman_active": false, "kinetic_energy": "F 87%"}]}, "measured": ["The measured highest infrared-active phonon that isn't an LO mode is 127 ± 2 cm⁻¹, by far-infrared transmission, on a film (Fuller, thesis, 1965).", "A measured frequency includes anharmonicity, which a harmonic one leaves out, and a mode that the measurement doesn't see can lie higher.", "Measured: zone-centre LO phonon 245 cm⁻¹ (rock salt)."], "ground_state": {"method": "r²SCAN", "program": "dft", "energy_above_hull_meV_per_atom": 0, "magnetic_order": "none"}, "notes_on_the_results": {"notes": ["The Born charges, as means over directions and each element's atoms, are 1.31 for Cs and −1.31 for F. A flat surface's strongest phonon polariton, at which the permittivity is −1, lies at 210 cm⁻¹."]}, "run_times": {"this_property": ["r²SCAN DFPT Γ-point phonons, permittivity and Born charges with their ground state (2 atoms, 6×6×6 k-mesh, further k-points of its own for the field's response): 11 s on 4 vCPUs (Intel Xeon)."]}}